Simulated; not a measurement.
{"formula": "CaCN2", "space_group": "R-3m", "property": "point defect", "of": {"defect": "Si on N's site"}, "method": {"name": "r²SCAN supercell at one k-point, searched from several starting structures in PBEsol, relaxed in VASP, given its energies by single points in our DFT code, corrected for its size, and set against HSE06's band edges", "program": "VASP 6.6.1 for the supercells' structures, with our DFT code for their energies, our DFT code for the band edges and the permittivity, and pydefect 0.10.1 for the correction", "known_error": "Twenty-four acceptors' levels were 0.26 eV from measured ones on average, and mostly too deep, and localised holes were up to 0.8 eV too deep; formation energies were 0.5 eV off for Schottky and Frenkel pairs, nearly all in halides, and a like calculation of neutral oxygen vacancies was 0.8 eV off. All those tests but the oxygen vacancies' had VASP's energies for the supercells, and not our DFT code's. The cells weren't relaxed again in our DFT code, which would usually change the energies only slightly. A capture's relaxation and emission peak are more sensitive to that."}, "notes": ["Charges from +3 to −1 were calculated, in a supercell of 64 atoms whose images lie 9.8 Å apart. There, at one mean-value k-point, away from Γ, VASP relaxed 13 defect structures with PBEsol, and then, with r²SCAN, the best at each charge that the defect held. A relaxation stops, often at its first step in the second functional, once it is predicted to gain under 4 meV more in the first or 8 meV in the second, and that gain is counted. One that runs out of steps may have up to 50 meV left. The size correction (after Kumagai and Oba) uses a static permittivity of 6.1 to 10.3 by axis.", "N₂ is taken as no richer than at 1000 K and 1 bar, and all else is at 0 K.", "The remaining notes are on the crystal's structure and ground state.", "The gap in r²SCAN is typically 20 to 30% too narrow, by our tests."], "caution": "Some of these results are doubtful; see the notes after them.", "values": {"host_band_gap_eV": 4.82, "stable_charges": [3, 1, 0, -1], "further_charges_may_be_stable": true, "transition_levels": [{"charges": "+3/+1", "above_valence_band_eV": 1.5, "below_conduction_band_eV": 3.32}, {"charges": "+1/0", "above_valence_band_eV": null, "below_conduction_band_eV": null}, {"charges": "0/-1", "above_valence_band_eV": 2.91, "below_conduction_band_eV": 1.91, "kind": "hole localised at the defect"}], "formation_energy_with_fermi_level_at_valence_band_top_eV": {"+3": null, "+2": null, "+1": null, "0": 5.32, "-1": 8.22}, "formation_energy_with_fermi_level_in_mid_gap_eV": 5.32, "growth_for_these_energies": {"favours_the_defect": "most", "chemical_potentials_from_elements_at_0_K_eV": {"Si": -1.7, "N": -1.59}, "in_equilibrium_with": ["elemental C", "solid CaSiN₂ from our own calculations", "solid Ca₅Si₂N₆ from the Materials Project"]}, "unpaired_electrons": {"+3": null, "+1": null, "0": 1, "-1": 0}, "capture_of_a_carrier": {"charge_before": 0, "captures": "electron", "zero_phonon_line_eV": 1.91, "relaxation_energy_eV": 0.64, "mean_phonon_energy_meV": 88, "huang_rhys_factor": 7.3, "classical_barrier_to_nonradiative_capture_eV": 0.63, "emission_peak_if_radiative_eV": 1.27, "emission_width_at_300_K_eV": 0.58}}, "structure": {"cell": {"a": 3.683, "c": 14.795}, "sites": [["Ca", "3a", 0, 0, 0], ["C", "3b", 0, 0, 0.5], ["N", "6c", 0, 0, 0.417]], "relaxed_in": "r²SCAN", "starting_structure": "a measured one from the Crystallography Open Database"}, "ground_state": {"method": "r²SCAN", "program": "our DFT code", "energy_above_hull_meV_per_atom": 0, "magnetic_order": "none"}, "notes_on_the_results": {"notes": ["Aligned by the mean electrostatic potential, HSE06's valence-band top lies 0.49 eV below r²SCAN's, and its conduction-band bottom 0.34 eV above r²SCAN's, whose gap is 3.99 eV with the supercell's settings. Unless it is said below, a deep level stays put while those edges move, so its depth changes by that edge's shift.", "The formation energies and levels are from single points in our DFT code with r²SCAN, at the same k-point, on the structures that VASP relaxed: the perfect cell's and the defect's at charges of +3, +2, +1, 0 and −1, and also as the trapped hole distorts it. The elements' energies are our DFT code's too, as the chemical potentials are. The structures, the spins, the orbitals that decide which states count and the relaxation that follows a capture are VASP's. So are r²SCAN's own gap and band edges above, and the energy by which the perfect crystal traps a carrier, which therefore compares only roughly with the energies here.", "The level (+3/+1) takes more than one electron at once, but a charge between may be stable, so a negative U isn't shown. The level (+1/0) isn't settled, since if the localised hole comes out too deep, it comes out too near the valence band. At the level (0/−1) the hole is localised on and around one Si (one with 1 C and 3 Ca neighbours). Its energy is taken from the orbital that it empties, in the distorted cell with that orbital filled, since r²SCAN would spread it out, and moves with the valence-band top from r²SCAN to HSE06.", "At a charge of −1, it has 1 C at 1.68 Å, where N had 1 C at 1.23 Å, and lies 0.4 Å off the site, and one N atom has moved 0.9 Å away from the defect's site. At a charge of +1, it has 1 C at 1.76 Å and 1 N at 1.89 Å, where N had 1 C at 1.23 Å, and lies 1.1 Å off the site, and one N atom has moved 0.8 Å towards the defect's site. At a charge of +3, it has 2 N at 1.80 Å and 1 C at 1.86 Å, where N had 1 C at 1.23 Å, and lies 1.5 Å off the site, and one C atom has moved 0.8 Å away from the defect's site. At a charge of 0 the defect has the localised hole. 41% of its orbital is on one Si, with 24% on one N and 7% on one C nearby. The Si's bond to C, of 1.68 Å, lengthens by 0.01 Å, and its 3 bonds to Ca, of 2.80 Å, lengthen by 0.01 Å.", "At a charge of 0 the defect can capture an electron from the conduction-band bottom, which frees 1.91 eV. The atoms then move, by 2.1 amu^½ Å in mass-weighted distance, and give 0.64 eV to phonons, so the emission peaks at 1.27 eV. Of that relaxation, 0.37 eV is the correction for the cell's size, mostly for the ions' polarisation beyond it. The motion and its forces are only those within the cell. By the forces that set off that motion, the phonons' mean energy is 88 meV, and so the Huang–Rhys factor is 7.3. That makes the band 0.56 eV wide at half its height in the cold, and 0.58 eV at 300 K. The two states' parabolas cross 0.63 eV up, which is the classical barrier to capture without light. Any error in HSE06's gap passes into these energies. Stiff modes rule the phonons' mean energy, so the Huang–Rhys factor is a lower bound. The electron is taken from its band's edge, though by this method it first traps itself in this crystal, by 0.50 eV, which would lower the zero-phonon line by as much. In our tests in GaN, this method's emission peaks were 0.15 to 0.9 eV too low.", "By this method a hole also traps itself in the perfect crystal, by 0.17 eV, so no more than the rest of its depth binds it to the defect.", "The size correction reaches 2.5 eV, so the energy at a charge of +3 is less sure. No charge more positive than +3 was calculated, though it may reach one, so a level may be missing, and the formation energy too high. Only the nearest neighbours are listed, so longer bonds may be left out. HSE06 often makes so wide a gap too narrow, by a few tenths of an eV or, in the widest, by over 2 eV, so levels may lie further from one edge or both than is given, and one just inside the true gap may be missed. The edges' error also passes into the formation energies of charged states, and of those with a shallow or localised carrier.", "With two or more holes, this defect may have a lower structure than the search found, since the atoms around it can then bond or move in more ways than were tried. So the values that this is likeliest to change aren't given, and the others are for the structures that were found."]}, "run_times": {"this_property": ["Our DFT code, r²SCAN single point, 8 runs: from 3 s (4 atoms, 196 k-points) to 51 s (64 atoms, 1 k-point, spin-polarised) on 4 vCPUs, summing to 3.3 min.", "Our DFT code, HSE06 single point with band energies (4 atoms, 108 k-points, bands at 3 k-points): 8 s on 16 vCPUs (AMD EPYC).", "Our DFT code, r²SCAN single point with band energies, 2 runs (4 atoms, 320 k-points): 5 s (bands at 4 k-points) and 7 s (bands at 26 k-points) on 4 vCPUs.", "Our DFT code, r²SCAN DFPT Γ-point phonons, permittivity and Born charges with their ground state (4 atoms, 196 k-points, further k-points of its own for the field's response): 13 s on 4 vCPUs (AMD EPYC).", "pydefect, finite-size charge corrections, 21 runs: 2 to 4 s each on 4 vCPUs (AMD EPYC), summing to 63 s.", "Its runs, timed or not, include those on the perfect crystal, and any on an element, but not those behind its hull of competing phases."]}}